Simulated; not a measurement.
{"formula": "Cs2ReBr5F", "space_group": "I4mm", "property": "relaxed structure and formation energy", "method": {"name": "r²SCAN+rVV10", "program": "dft"}, "notes": ["A learned potential took the relaxation's first steps, and DFT finished it. No distortion of lower symmetry was looked for, except any that an order of spins or orbitals brings, so the crystal may be unstable against one.", "The values with spin–orbit coupling rest on a further run, with no atom moved and the spins started along c. All the others leave it out.", "The hull is built from a list of measured and predicted phases of these elements, in the same method. Most of those were relaxed by a learned potential and then loosely by DFT, which in a few left the potential's cell as it was.", "In our tests the cohesive energies of 22 transition metals missed by 0.4 eV per atom on average, and a compound carries its elements' errors in proportion.", "A label such as Br1 counts that element's sites, in the structure's order.", "The formation energy is relative to bcc Cs, hcp Re, solid Br₂ and F₂ molecules.", "Our list of phases has no other structure of this formula, so none was compared.", "Its gap is called direct or indirect in the zone of the magnetic cell, which is twice as large as the crystal's primitive cell and folds its bands.", "Without a U, the gap in r²SCAN+rVV10 of a compound with moments on an open d shell can be several times too narrow.", "The magnetic orders were compared without spin–orbit coupling, which is strong on Re, and can change which is lowest.", "r²SCAN+rVV10 can choose the wrong magnetic order, or give one to a crystal that really has none."], "structure": {"cell": {"a": 7.436, "c": 10.583}, "sites": [["Cs", "4b", 0, 0.5, 0], ["Re", "2a", 0, 0, 0.2474], ["Br", "2a", 0, 0, 0.0095], ["Br", "8c", 0.2399, 0.2399, 0.2512], ["F", "2a", 0, 0, 0.4314]], "relaxed_in": "r²SCAN+rVV10", "before_relaxation": {"source": "a calculated one from the Alexandria database", "space_group": "I4mm", "cell": {"a": 7.752, "c": 10.931}, "sites": [["Cs", "4b", 0, 0.5, 0], ["Re", "2a", 0, 0, 0.247], ["Br", "2a", 0, 0, 0.0153], ["Br", "8c", 0.232, 0.232, 0.2511], ["F", "2a", 0, 0, 0.4278]]}}, "values": {"formation_energy_eV_per_atom": -1.504, "energy_above_hull_meV_per_atom": 32, "cohesive_energy_eV_per_atom": 3.49, "band_gap_eV": 1.79, "gap_is_direct": false, "least_direct_gap_eV": 1.82, "density_g_per_cm3": 4.94, "volume_Å3_per_atom": 32.51, "magnetic_order": "antiferromagnetic", "kind_of_order_is_decided_in_this_method": true, "net_moment_μB_per_formula_unit": 0.0, "formation_energy_with_spin_orbit_eV_per_atom": -1.495, "band_gap_with_spin_orbit_eV": 1.69, "dimensions_of_bonding": 3, "is_polar": true, "nearest_neighbours_Å": {"Re–F": 1.95, "Re–Br": 2.52, "Cs–Br": 3.72}, "neighbours": {"Cs": "10 Br (6 at 3.72 and 4 at 3.74 Å) and 2 F at 3.79 Å [CsBr₁₀F₂ cuboctahedron]", "Re": "1 F at 1.95 Å and 5 Br at 2.52 Å [ReFBr₅ octahedron]", "Br1": "1 Re at 2.52 Å and 4 Cs at 3.72 Å", "Br2": "1 Re at 2.52 Å and 4 Cs (2 at 3.72 and 2 at 3.74 Å)", "F": "1 Re at 1.95 Å and 4 Cs at 3.79 Å"}, "lowest_mixture_of_other_formulas": [{"formula": "Cs2ReBr6", "space_group": "Fm-3m", "share_of_atoms": 0.833, "formation_energy_eV_per_atom": -1.277, "structure_is_by_analogy": true}, {"formula": "Cs2ReF6", "space_group": "P-3m1", "share_of_atoms": 0.167, "formation_energy_eV_per_atom": -2.833, "structure_is_from": "the Materials Project"}], "energy_above_that_mixture_meV_per_atom": 32}, "notes_on_the_results": {"on_the_method": {"known_error": "On compounds with a large volume per atom in our tests, it missed measured formation enthalpies by 0.06 eV per atom and volumes by 1.7% on average. Its competing phases and elements may have used any of our builds. Put on one zero, their energies agreed within 0.13 meV per atom in nine of ten, but about one magnetic run in fifty ended in another state."}}, "run_times": {"relaxation_and_ground_state": ["The learned potential PET-MAD, first guess at the structure, which DFT may not use (9 atoms): 11 s on 4 vCPUs (Intel Xeon).", "r²SCAN+rVV10 single point, 8 runs: from 8 s (9 atoms, 3×3×3 k-mesh, light settings) to 22 s (9 atoms, 128 k-points, spin-polarised) on 4 vCPUs, summing to 2.0 min.", "r²SCAN+rVV10 single point, 3 runs (18 atoms, spin-polarised): from 8 s (32 k-points, light settings) to 9 s (64 k-points) on 16 vCPUs, summing to 26 s.", "r²SCAN+rVV10 relaxation (9 atoms, 3×3×3 k-mesh, spin-polarised, 5 steps): 15 s on 4 vCPUs (AMD EPYC).", "r²SCAN+rVV10 single point with band energies, 3 runs (18 atoms, spin-polarised): from 17 s (16 k-points, bands at 11 k-points) to 35 s (64 k-points, bands at 25 k-points) on 16 vCPUs, summing to 83 s.", "r²SCAN+rVV10+SOC single point with band energies (18 atoms, 16 k-points, bands at 11 k-points): 18 s on 16 vCPUs (AMD EPYC).", "Together these used 44 vCPU-minutes."]}}